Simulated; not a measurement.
{"material": "amorphous Ta₁O₁.₈₂N₀.₄₅ on InP", "family": "amorphous insulators on silicon, germanium and other cubic channels", "design": {"channel": "InP", "host": "Ta", "guest": null, "share": 0.3, "nitrogen": 0.2}, "what": "one periodic stack of amorphous Ta₁O₁.₈₂N₀.₄₅ and InP(001), with two interfaces", "formula": "In48Ta42N22O84P40", "method": "A stack is periodic, with two abrupt interfaces on InP(001), and has no native oxide, interlayer, hydrogen or fixed charge. Both of the channel's faces end in In. The insulator has just enough extra anions to take the electrons of the faces' cut bonds. The insulator was melted and quenched between the faces by the learned potential PET-MAD, with every mass set to 25 u, under restraints that keep the channel whole, its back bonds free of anions, the anions apart and the film unpolarised. Then r²SCAN relaxed it for up to about eight steps at one k-point, with the channel's inner planes held, and lined up the two sides by the potentials at their atoms. The insulator's edges are medians over 6 cells of the glass alone, which PET-MAD quenched and r²SCAN relaxed. They are from PBE0 with 1/ε∞ of exact exchange, in one snapshot of PET-MAD's zero-point and 300 K vibrations. The channel's edges are HSE06's at r²SCAN's lattice, with the valence edge raised as spin–orbit coupling raises r²SCAN's. The code is our DFT code, but for the channel's lattice and spin–orbit shift and the glass's ε∞, which are VASP's.", "check_against_measurements": {"summary": "This method failed its check, against internal photoemission from one group on 12 channels and photoemission from seven groups on silicon. Between channels, a change in the insulator's conduction edge over the channel's valence edge was 0.68 eV off (root mean square), where 0.5 was allowed and predicting no change gives 0.70. A change of insulator was 0.69 eV off for electrons, against 0.64, and 0.87 for holes, against 0.92. Without silica, both were about twice as far off as predicting no change. Against internal photoemission, the conduction edges of insulators other than silica lay 0.5 eV too low on silicon, on average, and 0.5 eV too high on germanium. Barriers for holes were 0.7 eV too high on average, and Al₂O₃'s and HfO₂'s on silicon 0.9 to 2.3 eV too high. Nine of the alloy channels weren't compared, SiGe among them. The channel's gap, which the barrier for electrons subtracts, is unchecked, as are the density, the permittivity and the bonds.", "properties": {}}, "caveats": ["The potential feels no long-range field, and it sets where the ions near the interface end up, and so the interface's dipole. Melting eight pairs again in r²SCAN moved their mean barriers by up to 0.7 eV, and the standard errors leave that out.", "A stack has a gap if r²SCAN gives it over 0.3 eV at its one k-point. The others are averaged in, and the mean is unsound if they are the majority.", "By our own rule, a cell is partly crystallised if its cations' strongest Bragg peak is over half a perfect crystal's. Glassy ones have 0.15 to 0.4 of it, and some lie between.", "The hybrid's gaps of these glasses can miss those of real films by about 2 eV either way. Silica's is 9.9 eV against a measured 8.9 (Afanas'ev and Stesmans, 2000)."], "this_stack": {"electron_barrier_ev": 1.588, "hole_barrier_ev": 1.257, "r2scan_gap_at_one_k_point_ev": 1.755}, "mean_of_all_stacks": {"electron_barrier_ev": 1.53, "hole_barrier_ev": 1.316, "percent_with_a_gap": 100.0}, "partly_crystallised": false, "strongest_bragg_peak_of_the_cations": 0.172, "mean_atom_of_the_channel_faces": {"bonds_to_insulator_anions": 2.312, "bonds_to_insulator_cations": 0.062, "bonds_along_the_face": 0.0, "share_with_under_four_bonds": 0.0}, "largest_force_left_ev_angstrom": 0.342, "quench_ps": 13.8, "structure_from_learned_potential": {"lattice_angstrom": [[11.81, 0.0, 0.0], [0.0, 11.81, 0.0], [0.0, 0.0, 32.739]], "sites_fractional": [["In", 0.0533, 0.0387, 0.444], ["In", 0.2739, 0.2799, 0.4517], ["In", 0.0187, 0.5349, 0.4525], ["In", 0.3204, 0.7685, 0.4534], ["In", 0.5091, 0.0102, 0.4343], ["In", 0.7435, 0.2532, 0.4498], ["In", 0.5006, 0.4802, 0.4562], ["In", 0.7676, 0.7726, 0.4618], ["P", 0.1259, 0.3874, 0.4089], ["P", 0.3742, 0.143, 0.4016], ["P", 0.1511, 0.8747, 0.4101], ["P", 0.3838, 0.6166, 0.4036], ["P", 0.6336, 0.3852, 0.4055], ["P", 0.8853, 0.1314, 0.4075], ["P", 0.64, 0.8656, 0.4048], ["P", 0.8814, 0.6468, 0.4084], ["In", 0.0051, 0.2582, 0.3614], ["In", 0.255, 0.0046, 0.3597], ["In", 0.011, 0.7622, 0.3621], ["In", 0.2499, 0.5045, 0.3603], ["In", 0.5088, 0.2598, 0.3592], ["In", 0.758, 0.0032, 0.3615], ["In", 0.5034, 0.7479, 0.3604], ["In", 0.7617, 0.5133, 0.3618], ["P", 0.125, 0.125, 0.3156], ["P", 0.375, 0.375, 0.3156], ["P", 0.125, 0.625, 0.3156], ["P", 0.375, 0.875, 0.3156], ["P", 0.625, 0.125, 0.3156], ["P", 0.875, 0.375, 0.3156], ["P", 0.625, 0.625, 0.3156], ["P", 0.875, 0.875, 0.3156], ["In", 0.0, 0.0, 0.2705], ["In", 0.25, 0.25, 0.2705], ["In", 0.0, 0.5, 0.2705], ["In", 0.25, 0.75, 0.2705], ["In", 0.5, 0.0, 0.2705], ["In", 0.75, 0.25, 0.2705], ["In", 0.5, 0.5, 0.2705], ["In", 0.75, 0.75, 0.2705], ["P", 0.125, 0.375, 0.2255], ["P", 0.375, 0.125, 0.2255], ["P", 0.125, 0.875, 0.2255], ["P", 0.375, 0.625, 0.2255], ["P", 0.625, 0.375, 0.2255], ["P", 0.875, 0.125, 0.2255], ["P", 0.625, 0.875, 0.2255], ["P", 0.875, 0.625, 0.2255], ["In", 0.0, 0.25, 0.1804], ["In", 0.25, 0.0, 0.1804], ["In", 0.0, 0.75, 0.1804], ["In", 0.25, 0.5, 0.1804], ["In", 0.5, 0.25, 0.1804], ["In", 0.75, 0.0, 0.1804], ["In", 0.5, 0.75, 0.1804], ["In", 0.75, 0.5, 0.1804], ["P", 0.125, 0.125, 0.1353], ["P", 0.375, 0.375, 0.1353], ["P", 0.125, 0.625, 0.1353], ["P", 0.375, 0.875, 0.1353], ["P", 0.625, 0.125, 0.1353], ["P", 0.875, 0.375, 0.1353], ["P", 0.625, 0.625, 0.1353], ["P", 0.875, 0.875, 0.1353], ["In", 0.9972, 0.0002, 0.0903], ["In", 0.2486, 0.2514, 0.0891], ["In", 0.9977, 0.4997, 0.0885], ["In", 0.2491, 0.7522, 0.0915], ["In", 0.4881, 0.0114, 0.0921], ["In", 0.7517, 0.2494, 0.0893], ["In", 0.4935, 0.5043, 0.091], ["In", 0.7508, 0.7507, 0.0923], ["P", 0.1223, 0.3713, 0.0395], ["P", 0.3593, 0.1181, 0.043], ["P", 0.1267, 0.8759, 0.0471], ["P", 0.3771, 0.637, 0.0447], ["P", 0.6156, 0.3738, 0.048], ["P", 0.8696, 0.1166, 0.0417], ["P", 0.6221, 0.8846, 0.0544], ["P", 0.8672, 0.6257, 0.0451], ["In", 0.0305, 0.2055, 0.9986], ["In", 0.2487, 0.9715, 0.9912], ["In", 0.9892, 0.7602, 0.0032], ["In", 0.2364, 0.5259, 0.0029], ["In", 0.4916, 0.2462, 0.0039], ["In", 0.7114, 0.0067, 0.9993], ["In", 0.511, 0.773, 0.0033], ["In", 0.7059, 0.5282, 0.006], ["N", 0.8066, 0.2847, 0.8868], ["O", 0.1953, 0.4779, 0.5489], ["Ta", 0.6487, 0.5347, 0.6372], ["O", 0.7583, 0.5929, 0.9095], ["Ta", 0.7745, 0.523, 0.5301], ["O", 0.3504, 0.2914, 0.68], ["O", 0.6289, 0.1122, 0.4629], ["O", 0.9255, 0.1838, 0.9497], ["N", 0.8052, 0.1934, 0.7061], ["O", 0.4941, 0.6509, 0.4783], ["O", 0.1189, 0.5306, 0.9028], ["O", 0.8768, 0.6283, 0.5618], ["Ta", 0.3389, 0.9773, 0.8356], ["O", 0.2558, 0.7073, 0.8753], ["O", 0.0517, 0.4742, 0.6153], ["O", 0.4652, 0.5953, 0.7343], ["O", 0.076, 0.0405, 0.9004], ["N", 0.627, 0.6641, 0.9744], ["Ta", 0.1434, 0.1468, 0.5349], ["N", 0.5852, 0.7738, 0.7528], ["Ta", 0.5927, 0.182, 0.7974], ["O", 0.9694, 0.4266, 0.8507], ["O", 0.5522, 0.4133, 0.6437], ["N", 0.7565, 0.2294, 0.5123], ["O", 0.3103, 0.5666, 0.9421], ["O", 0.6924, 0.085, 0.8235], ["Ta", 0.2165, 0.2074, 0.6904], ["Ta", 0.2193, 0.1751, 0.9085], ["N", 0.5679, 0.1781, 0.6573], ["O", 0.8614, 0.789, 0.9517], ["Ta", 0.9673, 0.5221, 0.6618], ["Ta", 0.2288, 0.6295, 0.5333], ["N", 0.2728, 0.3341, 0.8979], ["N", 0.7383, 0.0035, 0.6443], ["O", 0.4807, 0.3153, 0.5743], ["O", 0.7097, 0.4608, 0.7282], ["O", 0.877, 0.489, 0.4898], ["Ta", 0.0683, 0.8986, 0.7767], ["O", 0.4028, 0.9729, 0.699], ["Ta", 0.5464, 0.6497, 0.5321], ["O", 0.0067, 0.9375, 0.9726], ["O", 0.3905, 0.9134, 0.5933], ["O", 0.7227, 0.2861, 0.7866], ["Ta", 0.5503, 0.461, 0.8384], ["Ta", 0.7249, 0.4308, 0.9087], ["O", 0.0694, 0.743, 0.8007], ["O", 0.1779, 0.5278, 0.8254], ["Ta", 0.2664, 0.0201, 0.6024], ["O", 0.2263, 0.0613, 0.6679], ["O", 0.9334, 0.1932, 0.8309], ["Ta", 0.4272, 0.7428, 0.7469], ["Ta", 0.9012, 0.936, 0.5288], ["N", 0.0793, 0.2167, 0.7239], ["O", 0.4204, 0.9103, 0.9739], ["O", 0.2997, 0.146, 0.7429], ["O", 0.409, 0.926, 0.8813], ["Ta", 0.8709, 0.029, 0.618], ["Ta", 0.1269, 0.416, 0.8653], ["O", 0.1086, 0.6384, 0.9783], ["N", 0.0215, 0.2642, 0.5523], ["O", 0.3931, 0.5667, 0.5471], ["Ta", 0.4229, 0.053, 0.7473], ["O", 0.0702, 0.0563, 0.7902], ["O", 0.6339, 0.589, 0.5827], ["O", 0.2257, 0.824, 0.9512], ["N", 0.1451, 0.8892, 0.7277], ["O", 0.4205, 0.367, 0.9658], ["O", 0.2592, 0.1015, 0.8588], ["Ta", 0.4941, 0.0076, 0.9345], ["N", 0.9294, 0.3417, 0.7738], ["O", 0.4132, 0.9115, 0.4735], ["Ta", 0.8461, 0.342, 0.829], ["O", 0.6783, 0.8128, 0.8838], ["Ta", 0.9869, 0.919, 0.9181], ["Ta", 0.7194, 0.7378, 0.9337], ["Ta", 0.2537, 0.8965, 0.6859], ["Ta", 0.4059, 0.9273, 0.5356], ["Ta", 0.6802, 0.0953, 0.6884], ["O", 0.7275, 0.4508, 0.8435], ["O", 0.0198, 0.0248, 0.5085], ["O", 0.2958, 0.3896, 0.6089], ["Ta", 0.8631, 0.2498, 0.5618], ["O", 0.3044, 0.7726, 0.5197], ["O", 0.5347, 0.0356, 0.5359], ["N", 0.9279, 0.8797, 0.5847], ["N", 0.3841, 0.3761, 0.4879], ["O", 0.0504, 0.5588, 0.7034], ["O", 0.3577, 0.1472, 0.6135], ["O", 0.4499, 0.0954, 0.811], ["Ta", 0.7172, 0.9594, 0.8626], ["N", 0.8549, 0.0019, 0.8911], ["O", 0.1756, 0.137, 0.9653], ["O", 0.0729, 0.2577, 0.8935], ["O", 0.9588, 0.6835, 0.6418], ["N", 0.5653, 0.4223, 0.9007], ["O", 0.5224, 0.7958, 0.5451], ["N", 0.5679, 0.1332, 0.7431], ["Ta", 0.8115, 0.338, 0.7336], ["Ta", 0.6819, 0.0803, 0.5188], ["O", 0.371, 0.1108, 0.9296], ["Ta", 0.9737, 0.7234, 0.5885], ["N", 0.2777, 0.0264, 0.5401], ["O", 0.1583, 0.1582, 0.4739], ["O", 0.3444, 0.7667, 0.6983], ["Ta", 0.177, 0.6937, 0.9269], ["O", 0.781, 0.6864, 0.7425], ["O", 0.7046, 0.9582, 0.7241], ["Ta", 0.9226, 0.1703, 0.894], ["N", 0.8148, 0.0671, 0.559], ["O", 0.1573, 0.619, 0.4828], ["N", 0.2455, 0.2639, 0.5477], ["O", 0.9739, 0.0507, 0.665], ["O", 0.9147, 0.8833, 0.7612], ["Ta", 0.2033, 0.684, 0.8226], ["O", 0.5754, 0.1097, 0.9721], ["O", 0.6169, 0.6332, 0.679], ["O", 0.1233, 0.6972, 0.569], ["O", 0.6376, 0.8962, 0.9551], ["O", 0.9183, 0.8062, 0.4965], ["O", 0.7588, 0.4097, 0.9629], ["O", 0.3959, 0.9137, 0.7793], ["O", 0.7078, 0.6796, 0.5119], ["O", 0.1481, 0.3017, 0.8142], ["O", 0.516, 0.3215, 0.8161], ["N", 0.8776, 0.2046, 0.6196], ["Ta", 0.9658, 0.2095, 0.6714], ["O", 0.8045, 0.4023, 0.5676], ["O", 0.755, 0.9455, 0.4969], ["Ta", 0.1463, 0.3517, 0.5947], ["O", 0.5981, 0.0336, 0.8907], ["O", 0.9171, 0.3749, 0.6876], ["O", 0.8001, 0.5173, 0.6466], ["Ta", 0.0493, 0.2194, 0.7834], ["Ta", 0.6341, 0.6104, 0.7403], ["O", 0.3309, 0.6951, 0.7908], ["Ta", 0.3619, 0.3864, 0.5471], ["O", 0.6269, 0.4837, 0.5105], ["Ta", 0.4574, 0.2702, 0.6346], ["O", 0.4107, 0.5116, 0.8594], ["O", 0.114, 0.0701, 0.5877], ["O", 0.7363, 0.8748, 0.8126], ["O", 0.5952, 0.56, 0.7963], ["Ta", 0.752, 0.842, 0.7573], ["N", 0.1157, 0.2622, 0.6444], ["O", 0.0486, 0.7759, 0.903], ["Ta", 0.3895, 0.4402, 0.9165], ["O", 0.2046, 0.8782, 0.6324], ["O", 0.2108, 0.8871, 0.8221]]}, "structure_after_r2scan": {"lattice_angstrom": [[11.81, 0.0, 0.0], [0.0, 11.81, 0.0], [0.0, 0.0, 32.739]], "sites_fractional": [["In", 0.0454, 0.0334, 0.4429], ["In", 0.2722, 0.2725, 0.451], ["In", 0.0162, 0.5261, 0.4516], ["In", 0.3073, 0.7651, 0.4522], ["In", 0.5074, 0.003, 0.435], ["In", 0.7409, 0.2468, 0.4507], ["In", 0.4997, 0.4724, 0.4561], ["In", 0.7635, 0.7597, 0.462], ["P", 0.1248, 0.3813, 0.4085], ["P", 0.3745, 0.1369, 0.4017], ["P", 0.1459, 0.8712, 0.4094], ["P", 0.3812, 0.6128, 0.4048], ["P", 0.6329, 0.3794, 0.4055], ["P", 0.8813, 0.1286, 0.4067], ["P", 0.6388, 0.8596, 0.4052], ["P", 0.879, 0.6398, 0.4084], ["In", 0.003, 0.2553, 0.3611], ["In", 0.2525, 0.0018, 0.3597], ["In", 0.007, 0.7574, 0.362], ["In", 0.2478, 0.5026, 0.3606], ["In", 0.5068, 0.2568, 0.3593], ["In", 0.7542, 0.9992, 0.3615], ["In", 0.5001, 0.7443, 0.361], ["In", 0.7589, 0.5093, 0.3618], ["P", 0.125, 0.125, 0.3156], ["P", 0.375, 0.375, 0.3156], ["P", 0.125, 0.625, 0.3156], ["P", 0.375, 0.875, 0.3156], ["P", 0.625, 0.125, 0.3156], ["P", 0.875, 0.375, 0.3156], ["P", 0.625, 0.625, 0.3156], ["P", 0.875, 0.875, 0.3156], ["In", 0.0, 0.0, 0.2705], ["In", 0.25, 0.25, 0.2705], ["In", 0.0, 0.5, 0.2705], ["In", 0.25, 0.75, 0.2705], ["In", 0.5, 0.0, 0.2705], ["In", 0.75, 0.25, 0.2705], ["In", 0.5, 0.5, 0.2705], ["In", 0.75, 0.75, 0.2705], ["P", 0.125, 0.375, 0.2255], ["P", 0.375, 0.125, 0.2255], ["P", 0.125, 0.875, 0.2255], ["P", 0.375, 0.625, 0.2255], ["P", 0.625, 0.375, 0.2255], ["P", 0.875, 0.125, 0.2255], ["P", 0.625, 0.875, 0.2255], ["P", 0.875, 0.625, 0.2255], ["In", 0.0, 0.25, 0.1804], ["In", 0.25, 0.0, 0.1804], ["In", 0.0, 0.75, 0.1804], ["In", 0.25, 0.5, 0.1804], ["In", 0.5, 0.25, 0.1804], ["In", 0.75, 0.0, 0.1804], ["In", 0.5, 0.75, 0.1804], ["In", 0.75, 0.5, 0.1804], ["P", 0.125, 0.125, 0.1353], ["P", 0.375, 0.375, 0.1353], ["P", 0.125, 0.625, 0.1353], ["P", 0.375, 0.875, 0.1353], ["P", 0.625, 0.125, 0.1353], ["P", 0.875, 0.375, 0.1353], ["P", 0.625, 0.625, 0.1353], ["P", 0.875, 0.875, 0.1353], ["In", 0.9958, 0.0018, 0.0893], ["In", 0.249, 0.2501, 0.088], ["In", 0.0011, 0.4958, 0.0889], ["In", 0.2474, 0.7539, 0.0901], ["In", 0.4907, 0.0085, 0.0912], ["In", 0.7515, 0.2487, 0.0891], ["In", 0.4938, 0.5034, 0.0907], ["In", 0.7538, 0.7466, 0.0922], ["P", 0.1227, 0.3718, 0.0381], ["P", 0.3554, 0.1098, 0.0428], ["P", 0.1227, 0.8779, 0.0445], ["P", 0.377, 0.6363, 0.0443], ["P", 0.6097, 0.3659, 0.0478], ["P", 0.865, 0.1155, 0.0405], ["P", 0.6229, 0.8769, 0.0536], ["P", 0.8655, 0.6143, 0.0464], ["In", 0.0214, 0.2098, 0.997], ["In", 0.2441, 0.9734, 0.9873], ["In", 0.9808, 0.7568, 0.0052], ["In", 0.2413, 0.5236, 0.0012], ["In", 0.487, 0.236, 0.0029], ["In", 0.7107, 0.9962, 0.9977], ["In", 0.5113, 0.7665, 0.0006], ["In", 0.7045, 0.5156, 0.0052], ["N", 0.8035, 0.2697, 0.8833], ["O", 0.1972, 0.4669, 0.5498], ["Ta", 0.6479, 0.5161, 0.6367], ["O", 0.7563, 0.5695, 0.9072], ["Ta", 0.7763, 0.5096, 0.5305], ["O", 0.3486, 0.2751, 0.6797], ["O", 0.6245, 0.1061, 0.4645], ["O", 0.9213, 0.1782, 0.9474], ["N", 0.7963, 0.1796, 0.7034], ["O", 0.5076, 0.6407, 0.4779], ["O", 0.0957, 0.5168, 0.903], ["O", 0.8789, 0.6137, 0.5633], ["Ta", 0.3397, 0.9662, 0.8374], ["O", 0.2421, 0.6974, 0.8794], ["O", 0.0579, 0.4565, 0.6177], ["O", 0.4531, 0.5916, 0.7309], ["O", 0.0798, 0.0515, 0.9001], ["N", 0.6149, 0.6432, 0.9724], ["Ta", 0.1483, 0.1304, 0.5326], ["N", 0.5723, 0.763, 0.7497], ["Ta", 0.5908, 0.1682, 0.795], ["O", 0.9661, 0.4163, 0.8457], ["O", 0.5532, 0.3922, 0.6427], ["N", 0.7605, 0.2159, 0.5122], ["O", 0.3018, 0.5463, 0.9404], ["O", 0.6859, 0.0784, 0.8252], ["Ta", 0.2202, 0.1837, 0.6873], ["Ta", 0.2162, 0.1673, 0.9083], ["N", 0.5599, 0.1566, 0.6552], ["O", 0.848, 0.7392, 0.9609], ["Ta", 0.9656, 0.5102, 0.6618], ["Ta", 0.2295, 0.6166, 0.5323], ["N", 0.2643, 0.3275, 0.894], ["N", 0.7335, 0.9863, 0.6418], ["O", 0.4798, 0.2978, 0.5729], ["O", 0.7007, 0.4475, 0.7249], ["O", 0.8786, 0.4771, 0.4899], ["Ta", 0.0468, 0.8853, 0.7734], ["O", 0.3949, 0.909, 0.7078], ["Ta", 0.5487, 0.6376, 0.5324], ["O", 0.957, 0.9269, 0.9704], ["O", 0.3794, 0.8943, 0.5926], ["O", 0.7172, 0.2739, 0.7831], ["Ta", 0.5465, 0.4432, 0.8367], ["Ta", 0.7206, 0.407, 0.9073], ["O", 0.0654, 0.7371, 0.8003], ["O", 0.1756, 0.5286, 0.8281], ["Ta", 0.2582, 0.0014, 0.6025], ["O", 0.2401, 0.0322, 0.6676], ["O", 0.9341, 0.1837, 0.8292], ["Ta", 0.4097, 0.7411, 0.7418], ["Ta", 0.9004, 0.9241, 0.5282], ["N", 0.0846, 0.1984, 0.7219], ["O", 0.4039, 0.895, 0.9715], ["O", 0.3017, 0.1171, 0.7395], ["O", 0.4162, 0.918, 0.8825], ["Ta", 0.8687, 0.0106, 0.6176], ["Ta", 0.1239, 0.3992, 0.8586], ["O", 0.1168, 0.6485, 0.9782], ["N", 0.0246, 0.2517, 0.553], ["O", 0.3954, 0.5543, 0.5456], ["Ta", 0.4229, 0.0262, 0.7479], ["O", 0.0626, 0.0414, 0.7883], ["O", 0.6331, 0.5724, 0.5826], ["O", 0.1625, 0.8681, 0.9405], ["N", 0.1272, 0.8727, 0.7251], ["O", 0.4128, 0.351, 0.964], ["O", 0.2619, 0.0934, 0.8585], ["Ta", 0.4935, 0.9922, 0.9343], ["N", 0.9244, 0.3211, 0.7701], ["O", 0.4112, 0.9011, 0.4733], ["Ta", 0.8417, 0.3286, 0.8262], ["O", 0.6977, 0.806, 0.8871], ["Ta", 0.0157, 0.9112, 0.9197], ["Ta", 0.7188, 0.7078, 0.9334], ["Ta", 0.2351, 0.8649, 0.6837], ["Ta", 0.4056, 0.9125, 0.5351], ["Ta", 0.6747, 0.0777, 0.6862], ["O", 0.7209, 0.435, 0.8418], ["O", 0.0186, 0.0132, 0.5071], ["O", 0.2974, 0.3686, 0.6079], ["Ta", 0.8658, 0.2376, 0.5609], ["O", 0.3042, 0.7608, 0.5184], ["O", 0.5335, 0.0193, 0.5362], ["N", 0.9256, 0.8663, 0.5837], ["N", 0.3817, 0.368, 0.4873], ["O", 0.0333, 0.5414, 0.7073], ["O", 0.3493, 0.1321, 0.6131], ["O", 0.4462, 0.0813, 0.8083], ["Ta", 0.7264, 0.9491, 0.863], ["N", 0.871, 0.9911, 0.8865], ["O", 0.1697, 0.1414, 0.9659], ["O", 0.0699, 0.2554, 0.8912], ["O", 0.9684, 0.6714, 0.642], ["N", 0.5608, 0.3993, 0.8993], ["O", 0.5223, 0.7835, 0.5456], ["N", 0.5646, 0.1095, 0.7413], ["Ta", 0.8042, 0.3247, 0.7299], ["Ta", 0.6809, 0.0667, 0.5189], ["O", 0.3629, 0.0967, 0.9308], ["Ta", 0.9766, 0.7109, 0.5885], ["N", 0.2777, 0.0151, 0.5387], ["O", 0.1552, 0.1494, 0.4722], ["O", 0.3053, 0.7253, 0.696], ["Ta", 0.1351, 0.6605, 0.92], ["O", 0.766, 0.6708, 0.7436], ["O", 0.6986, 0.9391, 0.72], ["Ta", 0.9261, 0.156, 0.8919], ["N", 0.8157, 0.0551, 0.5584], ["O", 0.1567, 0.6064, 0.4821], ["N", 0.2449, 0.2531, 0.5448], ["O", 0.9688, 0.0338, 0.6647], ["O", 0.8987, 0.8689, 0.7583], ["Ta", 0.2024, 0.689, 0.8229], ["O", 0.5699, 0.0978, 0.9727], ["O", 0.6086, 0.6179, 0.6762], ["O", 0.1241, 0.686, 0.5672], ["O", 0.618, 0.8799, 0.9571], ["O", 0.9161, 0.7965, 0.4952], ["O", 0.7525, 0.3934, 0.962], ["O", 0.3947, 0.8945, 0.784], ["O", 0.7121, 0.6675, 0.5139], ["O", 0.144, 0.2956, 0.8113], ["O", 0.5097, 0.3041, 0.8146], ["N", 0.8781, 0.1874, 0.6186], ["Ta", 0.9647, 0.1942, 0.6693], ["O", 0.8074, 0.3887, 0.5685], ["O", 0.7529, 0.9346, 0.4964], ["Ta", 0.1445, 0.3351, 0.5935], ["O", 0.6099, 0.0196, 0.8947], ["O", 0.9167, 0.3558, 0.6854], ["O", 0.8008, 0.5068, 0.6472], ["Ta", 0.0462, 0.2056, 0.78], ["Ta", 0.6177, 0.5962, 0.7379], ["O", 0.3244, 0.6873, 0.788], ["Ta", 0.3613, 0.3739, 0.5467], ["O", 0.631, 0.4695, 0.5104], ["Ta", 0.4525, 0.2542, 0.6326], ["O", 0.411, 0.5003, 0.8594], ["O", 0.1106, 0.0522, 0.5852], ["O", 0.7243, 0.8658, 0.8119], ["O", 0.5835, 0.5406, 0.793], ["Ta", 0.7319, 0.8249, 0.7566], ["N", 0.1175, 0.2368, 0.6422], ["O", 0.015, 0.751, 0.9002], ["Ta", 0.3851, 0.4261, 0.9147], ["O", 0.1843, 0.8611, 0.6295], ["O", 0.2141, 0.8701, 0.8282]]}, "definitions": "The barrier for holes is the channel's valence edge less the insulator's, and that for electrons is the insulator's conduction edge less the channel's. By our own rule, the glass's valence edge passes over one filled level for every 20 anions, which in oxides usually puts it 0.2 to 0.7 eV under the highest, and with nitrogen can put it further. Its conduction edge passes over up to as many empty levels that are spread over fewer than ten atoms.", "run_times": ["r²SCAN and HSE06 on the channel's crystal in our DFT code (8 atoms): 28 s on 16 vCPUs (AMD EPYC).", "melt, quench and vibrations of the glass with PET-MAD, 6 runs (98 atoms): 875 to 1,927 s each on 4 vCPUs (AMD EPYC, Intel Xeon).", "r²SCAN relaxation of the glass in our DFT code, 6 runs (98 atoms): 231 to 606 s each on 16 vCPUs (AMD EPYC, Intel Xeon).", "levels of the glass in our DFT code, once with HSE06 and twice with dielectric-dependent PBE0, 6 runs (98 atoms): 158 to 317 s each on 16 vCPUs (AMD EPYC).", "melt and quench of the insulator on the channel with PET-MAD, 10 runs (236 atoms): 604 to 1,656 s each on 16 vCPUs (AMD EPYC, Intel Xeon).", "r²SCAN relaxation of the stack in our DFT code, 10 runs (236 atoms): 250 to 514 s each on 16 vCPUs (AMD EPYC, Intel Xeon)."]}